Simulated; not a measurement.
{"title": "Ligand's removal by a hydrogen atom, on AlN(10-10), with one NH₂ on each top Al and one H on each top N: first AlMe₂(OiPr) monomer binds at N–H and loses Me as CH₄; and in this step an H atom takes the grafted group's Me, as CH₄", "sort": "ligand's removal by a hydrogen atom", "process": "Steps of this sort occur in a plasma's half-cycle of atomic layer deposition. These molecules and this surface are one of many combinations that were calculated for comparison, and need not be a working process.", "equation": "N–AlMe(OiPr)* + H → N–Al(OiPr)* + CH₄", "notation": "A star marks what is bound to the surface. The atoms before a grafted atom count the surface's hydrogens that its ligands have taken, and it may be bonded to more. Me is methyl and OiPr is isopropoxo.", "surface": "AlN(10-10), with one NH₂ on each top Al and one H on each top N, carrying the product of N–H* + AlMe₂(OiPr) → N–AlMe(OiPr)* + CH₄. Its Al atom is bonded to one N and one NH₂ of the face's own", "molecules": ["AlMe₂(OiPr), isopropoxodimethylaluminium (DMAI)", "H, hydrogen atom", "CH₄, methane"], "series": [{"series": "on several surfaces: first AlMe₂(OiPr) monomer binds at X–H and loses Me as CH₄; and in this step an H atom takes the grafted group's Me, as CH₄", "what_changes": "the surface", "here": "AlN(10-10), with one NH₂ on each top Al and one H on each top N"}, {"series": "on AlN(10-10), with one NH₂ on each top Al and one H on each top N: first a precursor of Al binds at N–H and loses Me as CH₄; and in this step an H atom takes the grafted group's Me, as CH₄", "what_changes": "the rest of the precursor", "here": "AlMe₂(OiPr) monomer"}, {"series": "on AlN(10-10), with one NH₂ on each top Al and one H on each top N: first AlMe₂(OiPr) monomer binds at N–H and loses Me as CH₄; and in this step an H atom takes the grafted group's L, as HL", "what_changes": "which ligand L reacts", "here": "Me"}], "method": {"slab": "The slab was cut from the bulk crystal, with 4 bilayers and the same ending on its back. That and the lowest 2 bilayers are held. The best arrangements from annealing with the learned potential PET-MAD-S were at most 0.01 eV lower in DFT. The cell has r²SCAN+rVV10's own lattice constants. For this record DFT relaxed all but the 72 held atoms of the slab's 159 (Al₄₉C₄H₄₅N₆₀O), in a periodic cell of 10.56 by 9.95 Å at 118° (0.93 nm²) that is 30 Å high.", "dft": "Plane-wave PAW DFT in our DFT code, with a cutoff of 540 eV (around which the plane waves fade out), the Γ point alone, Gaussian smearing of 0.01 eV and a dipole correction. Each gas is one molecule in a box, at the same cutoff. Structures were converged on r²SCAN+rVV10's own forces, to 0.03 eV/Å unless a doubt says otherwise, by our optimiser, in which a learned potential only chooses the next point. Each energy is then a single point with a search for lower electronic states, magnetic ones included. The values in HSE06-D3(BJ), rev-vdW-DF2 and RPBE are such single points on r²SCAN+rVV10's structures, and not those methods' own minima or saddles. RPBE has no dispersion term, so can put a state that dispersion binds, as it does a large adsorbed molecule, far too high.", "search": "Paths were searched with the potential PET-MAD (PET-MAD-S 1.6, learned from r²SCAN without spin), with D3(BJ) added. From 1 choice of reacting atoms it relaxed 217 poses with the bonds half made, tried to climb from 12 of them to saddles, and drove the bonds from 20 other starts, and found 23 paths, repeats included. 2 of the lowest paths were then tried in DFT. The record gives one that runs downhill from the gas if there is one, and otherwise the lowest, preferring those without side reactions. Each saddle has a negative curvature in DFT, and was followed down on both sides. A lower path, or another reaction altogether, may exist. Any barrier between the gas and the path's start wasn't searched for in DFT.", "zero_point_terms": "They are harmonic, from the vibrations of 11 atoms at and around the reacting bonds, with all the others held. Each is for r²SCAN+rVV10's own states, and needn't suit a method whose value is between others.", "warnings": "The optimiser's points go through the program's interface for dynamics, which can warn of a trajectory's energy whenever the search jumps to an unrelated structure. A real change of electronic state at a given structure shows against its single point, and is then listed as a doubt."}, "known_errors": ["This sort of step hasn't been checked against measurements. Where 17 of our saddles' energies from the gas were set against experiments, mostly for small molecules on silicon and metals, r²SCAN+rVV10 was off by 0.38 eV on average (70% of their mean size), and too low in 16. On the same structures the error was 0.30 eV (55%) in rev-vdW-DF2, 0.28 eV (51%) in RPBE.", "In 97 random steps of this kind, searched with one potential, a second search with twice the tries found a path more than 0.1 eV lower, or one with no barrier, in 16, where barriers averaged 0.9 eV. Three slower ones hadn't ended, and neither search can find a mechanism that wasn't among its routes.", "On our structures, mostly of non-metals, VASP's single points repeated 133 of r²SCAN+rVV10's barriers to 0.008 eV on average (1% of their mean size), and 159 reaction energies to 0.012 eV (1%). A finer k-mesh moved such values by under 0.01 eV on average (under 1%), and by 0.17 eV at most.", "Energies are electronic ones, extrapolated to no smearing, with no zero-point, thermal or entropy terms and no spin–orbit coupling. They hold for this slab and coverage, and the slab's size wasn't varied for this case."], "reacting_bonds": {"site_and_mechanism": "at the ligand's C", "bonds_to_form": ["H160–C145"], "bonds_to_break": ["Al144–C145"]}, "outcome": "One saddle was found on the path.", "values": [{"quantity": "barrier", "definition": "The energy of the saddle less that of intermediate 1.", "eV": {"r²SCAN+rVV10": 0.9, "HSE06-D3(BJ)": 0.94, "rev-vdW-DF2": 0.82, "RPBE": 0.84}, "agreement": "The slab's 3 methods with dispersion span 0.12 eV, or 13% of r²SCAN+rVV10's value.", "zero_point_term_to_add_eV": {"r²SCAN+rVV10": 0.02}}, {"quantity": "saddle's energy from the gas", "definition": "The energy of the saddle less that of the reactants apart. It's negative where the saddle lies below the gas's level.", "eV": {"r²SCAN+rVV10": 0.64, "HSE06-D3(BJ)": 0.82, "rev-vdW-DF2": 0.5, "RPBE": 0.8}, "agreement": "The slab's 3 methods with dispersion agree on the sign, and span 0.32 eV, or 50% of r²SCAN+rVV10's value. RPBE, without dispersion, has the same sign as r²SCAN+rVV10.", "zero_point_term_to_add_eV": {"r²SCAN+rVV10": 0.1}}, {"quantity": "reverse barrier", "definition": "The energy of the saddle less that of the path's end.", "eV": {"r²SCAN+rVV10": 2.08, "HSE06-D3(BJ)": 2.14, "rev-vdW-DF2": 2.06, "RPBE": 2.44}, "agreement": "The slab's 3 methods with dispersion span 0.08 eV, or 4% of r²SCAN+rVV10's value.", "zero_point_term_to_add_eV": {"r²SCAN+rVV10": -0.16}}, {"quantity": "adsorption energy", "definition": "The energy of intermediate 1 less that of the reactants apart. It's negative where the gas binds, before it reacts. Only places near the reacting sites were searched.", "eV": {"r²SCAN+rVV10": -0.26, "HSE06-D3(BJ)": -0.12, "rev-vdW-DF2": -0.33, "RPBE": -0.04}, "agreement": "The slab's 3 methods with dispersion agree on the sign, and span 0.21 eV, or 81% of r²SCAN+rVV10's value. RPBE, without dispersion, has the same sign as r²SCAN+rVV10.", "zero_point_term_to_add_eV": {"r²SCAN+rVV10": 0.08}}, {"quantity": "reaction energy", "definition": "The energy of the products apart less that of the reactants apart. It's negative where the step releases energy. The surface after was relaxed from this path's end, and may not be in its lowest form.", "eV": {"r²SCAN+rVV10": -1.25, "HSE06-D3(BJ)": -1.12, "rev-vdW-DF2": -1.4, "RPBE": -1.77}, "agreement": "The slab's 3 methods with dispersion agree on the sign, and span 0.28 eV, or 22% of r²SCAN+rVV10's value. RPBE, without dispersion, has the same sign as r²SCAN+rVV10.", "zero_point_term_to_add_eV": {"r²SCAN+rVV10": 0.23}}, {"quantity": "reaction energy before anything leaves", "definition": "The energy of the path's end less that of the reactants apart.", "eV": {"r²SCAN+rVV10": -1.44, "HSE06-D3(BJ)": -1.32, "rev-vdW-DF2": -1.56, "RPBE": -1.63}, "agreement": "The slab's 3 methods with dispersion agree on the sign, and span 0.24 eV, or 17% of r²SCAN+rVV10's value. RPBE, without dispersion, has the same sign as r²SCAN+rVV10.", "zero_point_term_to_add_eV": {"r²SCAN+rVV10": 0.26}}, {"quantity": "desorption energy of what leaves", "definition": "The energy of the products apart less that of the path's end. It includes the surface's relaxation afterwards, and no barrier to it was searched for.", "eV": {"r²SCAN+rVV10": 0.19, "HSE06-D3(BJ)": 0.2, "rev-vdW-DF2": 0.16, "RPBE": -0.13}, "agreement": "The slab's 3 methods with dispersion agree on the sign, and span 0.04 eV, or 21% of r²SCAN+rVV10's value. RPBE, without dispersion, has the opposite sign to r²SCAN+rVV10.", "zero_point_term_to_add_eV": {"r²SCAN+rVV10": -0.04}}], "rate_constants": {"about": "log₁₀ of rates in s⁻¹ over one saddle at one site, by harmonic transition-state theory. Each takes its method's energies, and r²SCAN+rVV10's quantum vibrations of the atoms that the zero-point terms cover, with those under 50 cm⁻¹ raised to that. The spread is that of the methods with dispersion. It isn't the whole error, since tunnelling, other paths, anharmonic motion and the other atoms' entropy are left out. None is given where a barrier is too low for the theory, or from a molecule that the method binds by under 3kT. They haven't been checked against measurements, and aren't rates of growth or etching.", "tables": [{"of": "From the gas over the saddle. It's for a free site and an ideal gas at 1 Torr, and holds while adsorbed molecules mostly desorb again. None is given where they would mostly fill the site.", "rates": [{"celsius": 100, "log10_per_second": {"r²SCAN+rVV10": -4.7, "HSE06-D3(BJ)": -7.1, "rev-vdW-DF2": -2.8, "RPBE": -6.9}, "spread_in_decades": 4.3}, {"celsius": 200, "log10_per_second": {"r²SCAN+rVV10": -2.7, "HSE06-D3(BJ)": -4.6, "rev-vdW-DF2": -1.1, "RPBE": -4.4}, "spread_in_decades": 3.5}, {"celsius": 300, "log10_per_second": {"r²SCAN+rVV10": -1.3, "HSE06-D3(BJ)": -2.9, "rev-vdW-DF2": -0.1, "RPBE": -2.8}, "spread_in_decades": 2.8}, {"celsius": 400, "log10_per_second": {"r²SCAN+rVV10": -0.4, "HSE06-D3(BJ)": -1.7, "rev-vdW-DF2": 0.7, "RPBE": -1.6}, "spread_in_decades": 2.4}]}, {"of": "From intermediate 1 over the saddle. The molecule can desorb instead, so this doesn't rank gases by how readily they react.", "rates": [{"celsius": 100, "log10_per_second": {"r²SCAN+rVV10": 0.3, "HSE06-D3(BJ)": null, "rev-vdW-DF2": 1.4, "RPBE": null}}, {"celsius": 200, "log10_per_second": {"r²SCAN+rVV10": 3.0, "HSE06-D3(BJ)": null, "rev-vdW-DF2": 3.9, "RPBE": null}}, {"celsius": 300, "log10_per_second": {"r²SCAN+rVV10": 4.8, "HSE06-D3(BJ)": null, "rev-vdW-DF2": 5.5, "RPBE": null}}, {"celsius": 400, "log10_per_second": {"r²SCAN+rVV10": 6.0, "HSE06-D3(BJ)": null, "rev-vdW-DF2": 6.6, "RPBE": null}}]}, {"of": "Backwards from the path's end over the saddle. The molecule can desorb instead, so this doesn't rank gases by how readily they react.", "rates": [{"celsius": 100, "log10_per_second": {"r²SCAN+rVV10": -14.7, "HSE06-D3(BJ)": -15.5, "rev-vdW-DF2": -14.4, "RPBE": null}, "spread_in_decades": 1.1}, {"celsius": 200, "log10_per_second": {"r²SCAN+rVV10": -9.3, "HSE06-D3(BJ)": -9.9, "rev-vdW-DF2": -9.0, "RPBE": null}, "spread_in_decades": 0.9}, {"celsius": 300, "log10_per_second": {"r²SCAN+rVV10": -5.7, "HSE06-D3(BJ)": -6.2, "rev-vdW-DF2": null, "RPBE": null}}]}]}, "notes": ["Where two minima follow each other on the path, the saddle between them wasn't located. They can differ in conformation or in bonding.", "A separate search over sites and conformers found no product of this equation alone that lies more than 0.05 eV below this path's."], "states": {"about": "All of these are r²SCAN+rVV10's, unless a key names another method. An atom's number is its place in the cell, and a bonded neighbour is any atom within about 1.3 times the sum of the covalent radii, which at a saddle can be a mere contact. Energies count from the surface before the step, with any arriving gas far away. An imaginary wavenumber is from DFT's curvature along a direction that the optimiser's model gave, so its size is a lower limit. Stiff vibrations are the harmonic ones above 1300 cm⁻¹, of the atoms around the reacting bonds alone. Atoms' moments are Hirshfeld's. A slab's gap and edges are those of the whole thin slab at its k-points, surface states and underside included, so they aren't the material's own. Where a molecule has no bound empty level, its LUMO is a state of its box. The dipole is the whole cell's, and is positive where its positive end is on top.", "in_order": [{"state": "the surface before the step", "is": "a minimum", "lengths_Å": {"Al144–C145": 1.99}, "stiff_vibrations_per_cm": [1462, 1474, 1493, 2994, 3042, 3067, 3323, 3403], "bonded_neighbours_Å": {"Al144": "O152 1.77, N93 1.92, N106 1.94, C145 1.99", "C145": "H146 1.09, H147 1.10, H148 1.10, Al144 1.99"}, "bader_charges_e": {"Al144": 2.49, "C145": -0.71}, "gap_eV": {"r²SCAN+rVV10": 4.18, "HSE06-D3(BJ)": 4.95}, "band_edges_from_the_vacuum_eV": {"r²SCAN+rVV10": {"highest_filled": -5.23, "lowest_empty": -1.05}, "HSE06-D3(BJ)": {"highest_filled": -5.88, "lowest_empty": -0.93}}, "dipole_e_Å": 0.02}, {"state": "the arriving gas", "is": "an atom of H", "bonded_neighbours_Å": {"H160": "none"}, "bader_charges_e": {"H160": 0.0}, "moments_muB": {"molecule": 1.0, "H160": 1.0}}, {"state": "the path's start", "is": "a minimum", "energy_eV": -0.08, "lengths_Å": {"H160–C145": 3.05, "Al144–C145": 2.0}, "other_bonds_since_the_reactants": "N103–Al144 formed"}, {"state": "intermediate 1", "is": "a minimum", "energy_eV": -0.26, "lengths_Å": {"H160–C145": 5.33, "Al144–C145": 1.98}, "stiff_vibrations_per_cm": [1451, 1480, 1502, 2997, 3056, 3083, 3340, 3436], "bonded_neighbours_Å": {"Al144": "O152 1.77, N93 1.92, N106 1.96, C145 1.98", "C145": "H148 1.09, H146 1.09, H147 1.10, Al144 1.98", "H160": "none"}, "bader_charges_e": {"Al144": 2.49, "C145": -0.68, "H160": -0.15}, "moments_muB": {"cell": 1.0, "H160": 0.53, "N109": 0.23}, "gap_eV": {"r²SCAN+rVV10": 2.37, "HSE06-D3(BJ)": 3.01}, "dipole_e_Å": -0.11}, {"state": "the saddle", "is": "a saddle", "energy_eV": 0.64, "lengths_Å": {"H160–C145": 1.52, "Al144–C145": 2.24}, "angles_deg": {"Al144–C145–H160": 153}, "imaginary_wavenumber_per_cm": 1020, "stiff_vibrations_per_cm": [1315, 1382, 1528, 3095, 3243, 3267, 3301, 3443], "bonded_neighbours_Å": {"Al144": "O152 1.78, N93 1.95, N106 2.07, N103 2.17, C145 2.24", "C145": "H147 1.08, H148 1.08, H146 1.08, Al144 2.24", "H160": "none"}, "bader_charges_e": {"Al144": 2.46, "C145": -0.49, "H160": -0.22}, "moments_muB": {"cell": 1.0, "H160": 0.34, "C145": 0.16, "Al144": 0.12}, "gap_eV": {"r²SCAN+rVV10": 1.11, "HSE06-D3(BJ)": 1.39}, "dipole_e_Å": -0.21, "other_bonds_since_the_reactants": "N103–Al144 formed"}, {"state": "the path's end", "is": "a minimum", "energy_eV": -1.44, "lengths_Å": {"H160–C145": 1.09, "Al144–C145": 5.4}, "bonded_neighbours_Å": {"Al144": "O152 1.79, N93 1.93, N106 2.08, N103 2.20", "C145": "H147 1.09, H160 1.09, H148 1.09, H146 1.09", "H160": "C145 1.09"}, "bader_charges_e": {"Al144": 1.87, "C145": -0.01, "H160": 0.01}, "moments_muB": {"cell": 1.0, "Al144": 0.48}, "gap_eV": {"r²SCAN+rVV10": 1.55, "HSE06-D3(BJ)": 1.89}, "dipole_e_Å": -0.07, "other_bonds_since_the_reactants": "N103–Al144 formed"}, {"state": "the surface after the step", "is": "a minimum", "stiff_vibrations_per_cm": [1522, 3370, 3447], "bonded_neighbours_Å": {"Al144": "O152 1.79, N93 1.93, N106 2.08, N103 2.19"}, "bader_charges_e": {"Al144": 1.87}, "moments_muB": {"cell": 1.0, "Al144": 0.48}, "gap_eV": {"r²SCAN+rVV10": 1.54, "HSE06-D3(BJ)": 1.86}, "band_edges_from_the_vacuum_eV": {"r²SCAN+rVV10": {"highest_filled": -3.1, "lowest_empty": -1.56}, "HSE06-D3(BJ)": {"highest_filled": -3.28, "lowest_empty": -1.42}}, "dipole_e_Å": -0.1, "other_bonds_since_the_reactants": "N103–Al144 formed"}, {"state": "the leaving gas", "is": "a molecule of CH₄", "lengths_Å": {"H160–C145": 1.09}, "bonded_neighbours_Å": {"C145": "H160 1.09, H146 1.09, H148 1.09, H147 1.09", "H160": "C145 1.09"}, "bader_charges_e": {"C145": 0.02, "H160": -0.01}, "homo_lumo_gap_eV": {"r²SCAN+rVV10": 9.74, "HSE06-D3(BJ)": 10.18}}]}, "structures": {"about": "Positions in Å of the reacting groups and the atoms that hold them, with the vacuum along +z. The slab is periodic in its plane, so two bonded atoms may be printed a cell apart. The minima and saddles are r²SCAN+rVV10's.", "the path's start": "N93 4.39 1.68 17.51; N103 5.39 -0.22 19.29; N106 3.29 3.70 19.27; Al144 4.30 1.90 19.44; C145 3.00 1.07 20.72; H146 2.11 0.60 20.28; H147 2.61 1.82 21.43; H148 3.46 0.28 21.32; O152 5.81 2.57 20.12; H160 0.41 -0.43 20.13", "the saddle": "N93 4.39 1.70 17.50; N103 5.31 -0.07 19.33; N106 3.29 3.64 19.28; Al144 4.41 1.91 19.44; C145 2.76 0.99 20.63; H146 2.57 0.83 19.58; H147 2.40 1.88 21.11; H148 3.29 0.25 21.20; O152 5.88 2.64 20.12; H160 1.40 0.32 20.76", "the path's end": "N93 4.40 1.69 17.45; N103 5.24 -0.12 19.31; N106 3.27 3.67 19.28; Al144 4.26 1.84 19.37; C145 -0.04 -0.56 21.58; H146 0.53 -0.39 20.67; H147 -0.13 0.38 22.13; H148 0.49 -1.29 22.21; O152 5.74 2.53 20.12; H160 -1.03 -0.93 21.33"}, "run_times": ["search for the lowest product with the learned potential PET-MAD and D3(BJ), 2 runs (160 to 164 atoms): 490 to 612 s each on 16 vCPUs (AMD EPYC, Intel Xeon).", "first guesses at the step's saddles with the learned potential PET-MAD and D3(BJ) (164 atoms): 749 s on 16 vCPUs (AMD EPYC).", "relaxations with a learned potential, and not DFT (159 atoms): 49 s on one shared H100.", "checks of the proposed structures with the learned potential PET-MAD and D3(BJ) (164 atoms): 36 s on 8 vCPUs (AMD EPYC).", "r²SCAN+rVV10 relaxation in our DFT code, with the learned potential PET-MAD choosing the steps, 13 runs (144 to 160 atoms): 33 to 536 s each on 16 vCPUs (AMD EPYC, Intel Xeon).", "r²SCAN+rVV10 single point in our DFT code, with a search for lower electronic states, 17 runs (144 to 160 atoms): 36 to 181 s each on 16 vCPUs (AMD EPYC, Intel Xeon).", "r²SCAN+rVV10 relaxation of a molecule in our DFT code, with the learned potential PET-MAD choosing the steps, 4 runs (1 to 20 atoms): 14 to 46 s each on 8 vCPUs (AMD EPYC, Intel Xeon).", "r²SCAN+rVV10 single point of a molecule in our DFT code, with a search for lower electronic states, 4 runs (1 to 20 atoms): 15 to 56 s each on 8 vCPUs (AMD EPYC, Intel Xeon).", "search for the step's paths with the learned potential PET-MAD and D3(BJ) (160 atoms): 4,264 s on 16 vCPUs (AMD EPYC).", "r²SCAN+rVV10 search for saddles and their ends in our DFT code, with the learned potential PET-MAD choosing the steps (160 atoms): 14,822 s on 16 vCPUs (Intel Xeon).", "rev-vdW-DF2 single point of a molecule in our DFT code, with a search for lower electronic states, 2 runs (1 to 5 atoms): 10 to 17 s each on 8 vCPUs (AMD EPYC).", "RPBE single point of a molecule in our DFT code, with a search for lower electronic states, 2 runs (1 to 5 atoms): 9 to 10 s each on 8 vCPUs (AMD EPYC).", "HSE06-D3(BJ) single point of a molecule in our DFT code, with a search for lower electronic states, 2 runs (1 to 5 atoms): 9 to 15 s each on 8 vCPUs (AMD EPYC).", "rev-vdW-DF2 single point in our DFT code, with a search for lower electronic states (159 atoms): 55 s on 16 vCPUs (AMD EPYC).", "RPBE single point in our DFT code, with a search for lower electronic states (159 atoms): 26 s on 16 vCPUs (AMD EPYC).", "HSE06-D3(BJ) single point in our DFT code, with a search for lower electronic states (159 atoms): 17 s on one H200.", "rev-vdW-DF2 single points on 4 structures in our DFT code, with a search for lower electronic states (160 atoms): 526 s on 16 vCPUs (Intel Xeon).", "RPBE single points on 4 structures in our DFT code, with a search for lower electronic states (160 atoms): 120 s on 16 vCPUs (AMD EPYC).", "HSE06-D3(BJ) single points on 4 structures in our DFT code, with a search for lower electronic states (160 atoms): 51 s on one H100.", "r²SCAN+rVV10 force constants by finite differences in our DFT code, 5 runs (155 to 160 atoms): 395 to 1,628 s each on 16 vCPUs (AMD EPYC, Intel Xeon).", "r²SCAN+rVV10 force constants by finite differences in our DFT code, 2 runs (1 to 5 atoms): 34 to 64 s each on 8 vCPUs (AMD EPYC)."]}